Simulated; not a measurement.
{"formula": "Ba2Mg2As2O", "space_group": "P6_3/mmc", "property": "lattice thermal conductivity", "of": {"temperature_K": 600}, "method": {"name": "the phonons' Boltzmann equation with three-phonon, four-phonon and isotope scattering, and wave-like tunnelling between branches, on forces from r²SCAN+rVV10", "program": "The DFT code, phono3py 4.13 and FourPhonon 1.3, with our own scripts for the force constants", "known_error": "In our test of r²SCAN near 300 K on 44 crystals that are bonded in three dimensions, it lay typically 13% above single crystals' measured values and 50% above polycrystals', and one in ten was off by a factor of 2."}, "notes": ["The crystal is taken as perfectly ordered, and any mixing of its elements on one kind of site, as in a solid solution, would usually lower the conductivity, and greatly if their masses differ widely.", "The conductivity is a mean over directions, for the perfect lattice as it is at 0 K, whether or not that survives to this temperature.", "The force constants were fitted to the forces in 56 randomly displaced supercells, with Born charges found by perturbation theory with r²SCAN.", "The strongest bonds set the cubic forces' share, which says little of a loosely held atom.", "The carriers' medians are weighted by the heat that each mode carries, and that of the free path needn't be the product of the other two. These medians follow whichever modes still carry the heat, so more scattering can raise them.", "Branches are counted from the lowest at each wavevector.", "The phonons' mesh has 507 wavevectors, and a listed mode's share of the heat is that of all its equivalent wavevectors together. The modes nearest Γ also stand for the longer waves that the mesh misses, so their shares, and those of the lowest frequencies, depend on the mesh.", "Tunnelling between branches is in the conductivity, and is left out of the shares of the heat and of the medians.", "An element's sites are numbered in the order in which the structure lists them.", "Wavevectors q are in the reciprocal axes of the conventional cell.", "The remaining notes are on the crystal's structure and ground state.", "The gap in r²SCAN+rVV10 is typically 20 to 30% too narrow, by our tests."], "values": {"conductivity_W_per_m_K": 1.9, "conductivity_by_axis_W_per_m_K": {"a": 2.0, "b": 2.0, "c": 1.6}, "isotopically_pure_conductivity_W_per_m_K": 1.9, "conductivity_in_100_nm_grains_W_per_m_K": 1.5, "conductivity_by_axis_within_one_100_nm_grain_W_per_m_K": {"a": 1.6, "b": 1.6, "c": 1.2}, "frequency_below_which_heat_is_carried_in_100_nm_grains_cm-1": {"50%": 61, "90%": 132}, "percent_of_heat_by_the_lowest_three_branches_in_100_nm_grains": 38, "lattice_thermal_diffusivity_mm2_per_s": 1.1, "isochoric_heat_capacity_MJ_per_m3_K": 1.64, "heat_carriers": {"median_free_path_nm": 15, "median_speed_km_per_s": 2.0, "median_lifetime_ps": 7.0, "percent_of_heat_capacity_that_carries_half_the_heat": 1.6}, "frequency_below_which_heat_is_carried_cm-1": {"50%": 53, "90%": 125}, "percent_of_heat_by_frequency_cm-1": {"0 to 20": 7, "20 to 40": 32, "40 to 60": 17, "60 to 80": 16, "80 to 100": 11, "100 to 120": 4, "120 to 140": 6, "140 to 160": 3, "over 160": 2}, "percent_of_heat_by_branch": {"1": 14, "2": 17, "3": 16, "4": 4, "5": 9, "6": 4, "7 to 42": 35}, "modes_that_carry_the_most_heat": [{"branch": 3, "at": "q = (1/13, 0, 0)", "equivalent_wavevectors": 6, "frequency_cm-1": 29, "speed_km_per_s": 4.4, "lifetime_ps": 26, "percent_of_heat": 7.3}, {"branch": 2, "at": "q = (1/13, 0, 1/3)", "equivalent_wavevectors": 12, "frequency_cm-1": 22, "speed_km_per_s": 2.5, "lifetime_ps": 41, "percent_of_heat": 6.3}, {"branch": 5, "at": "q = (1/13, 0, 1/3)", "equivalent_wavevectors": 12, "frequency_cm-1": 39, "speed_km_per_s": 4.3, "lifetime_ps": 7.6, "percent_of_heat": 3.6}, {"branch": 1, "at": "q = (1/13, 0, 0)", "equivalent_wavevectors": 6, "frequency_cm-1": 15, "speed_km_per_s": 2.2, "lifetime_ps": 48, "percent_of_heat": 3.5}, {"branch": 3, "at": "q = (0, 0, 1/3)", "equivalent_wavevectors": 2, "frequency_cm-1": 25, "speed_km_per_s": 4.3, "lifetime_ps": 34, "percent_of_heat": 3.2}, {"branch": 1, "at": "q = (1/13, 0, 1/3)", "equivalent_wavevectors": 12, "frequency_cm-1": 22, "speed_km_per_s": 2.6, "lifetime_ps": 16, "percent_of_heat": 2.6}, {"branch": 2, "at": "q = (1/13, 0, 0)", "equivalent_wavevectors": 6, "frequency_cm-1": 19, "speed_km_per_s": 2.9, "lifetime_ps": 18, "percent_of_heat": 2.2}, {"branch": 5, "at": "q = (1/13, 1/13, 1/3)", "equivalent_wavevectors": 12, "frequency_cm-1": 54, "speed_km_per_s": 3.3, "lifetime_ps": 7.4, "percent_of_heat": 1.6}], "heat_capacity_weighted_anharmonic_linewidth_percent_of_frequency": 3.1, "that_linewidth_without_four_phonon_scattering_percent": 1.9, "cubic_forces_at_classical_thermal_displacements_percent_of_harmonic": 25, "four_phonon_percent_of_heat_carrying_phonons_scattering": 15, "tunnelling_percent_of_conductivity": 6}, "structure": {"cell": {"a": 4.533, "c": 19.442}, "sites": [["Ba", "2a", 0, 0, 0], ["Ba", "2b", 0, 0, 0.25], ["Mg", "4f", "1/3", "2/3", 0.1472], ["As", "4f", "1/3", "2/3", 0.6104], ["O", "2c", "1/3", "2/3", 0.25]], "relaxed_in": "r²SCAN+rVV10", "starting_structure": "a calculated one from the Open Quantum Materials Database"}, "ground_state": {"method": "r²SCAN+rVV10", "program": "dft", "energy_above_hull_meV_per_atom": 67, "magnetic_order": "none"}, "notes_on_the_results": {"notes": ["The conductivity would be 21% higher without four-phonon scattering, and 1% lower in the relaxation-time approximation.", "Our own correction for the longest sound waves, which phono3py's mesh samples poorly, gives 12% of the conductivity.", "The grains' walls are taken to scatter every phonon. The conductivity in grains includes 0.11 W/(m K) of tunnelling, which was calculated again with the walls' scattering added to the modes' widths. The values by axis within one grain include tunnelling.", "Tunnelling isn't calculated again for the mean values without four-phonon scattering and with one isotope of each element, but is held at 0.11 W/(m K).", "By the fitted force constants, the lowest optical mode at Γ is 46 cm⁻¹, moving the atoms mostly perpendicular to c, with 59% of its kinetic energy on Ba (59% on Ba2), 24% on As and 12% on Mg; and the lowest mode of the waves that double the cell, at A, is 25 cm⁻¹, moving the atoms mostly perpendicular to c, with 58% of its kinetic energy on Ba (30% on Ba2 and 28% on Ba1) and 29% on As. Under 40 cm⁻¹ the fit can be off by tens of cm⁻¹, and can hide a weak instability. A mode can be low because its atoms are heavy, so these shares needn't show which atom is held most loosely.", "A separate calculation of its harmonic spectrum, by frozen waves, found no imaginary mode at its own wavevectors."]}, "run_times": {"this_property": ["Drawing of randomly displaced supercells: 1 s on 4 vCPUs (Intel Xeon).", "r²SCAN+rVV10 single point, 60 runs: from 12 s (42 atoms, 9 k-points) to 2.0 min (70 atoms, 20 k-points) on 16 vCPUs (Intel Xeon), summing to 26 min.", "r²SCAN DFPT permittivity and Born charges with their ground state (14 atoms, 72 k-points, 128-point k-mesh for the density and further k-points of its own for the field's response): 1.8 min on 16 vCPUs (Intel Xeon).", "phono3py and FourPhonon, phonon Boltzmann transport with three-phonon scattering and randomly sampled four-phonon processes, after a fit of force constants to given forces (14 atoms, 507 three-phonon q-points): 1.9 min on 16 vCPUs (Intel Xeon).", "Together these used 8.0 vCPU-hours."]}}